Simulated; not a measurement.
{"formula": "Sc3Mn2RhGe3", "space_group": "Amm2", "property": "altermagnetism and spin splitting", "method": {"name": "r²SCAN", "program": "dft", "known_error": "Its classing of a given order agreed with a second analysis for all 137 antiferromagnets in our tests, so it is as sure as the calculated order and structure."}, "notes": ["The remaining notes are on the crystal's structure and ground state.", "r²SCAN can give a metal moments that are too large, or that the real one lacks, and can choose the wrong order."], "caution": "The crystal's structure or ground state is in some doubt; see the notes after the results.", "values": {"is_altermagnet": false, "largest_spin_moment_within_a_sphere_μB": 3.64, "best_other_order_less_best_altermagnet_meV_per_magnetic_atom": -29}, "structure": {"cell": {"a": 4.009, "b": 11.615, "c": 6.6}, "sites": [["Sc", "2a", 0, 0, 0], ["Sc", "4d", 0, 0.207, 0.3466], ["Mn", "4e", 0.5, 0.1186, 0.6743], ["Rh", "2b", 0.5, 0, 0.313], ["Ge", "2a", 0, 0, 0.5582], ["Ge", "4e", 0.5, 0.1672, 0.0572]], "relaxed_in": "r²SCAN", "starting_structure": "a calculated one from the Open Quantum Materials Database"}, "ground_state": {"method": "r²SCAN", "program": "dft", "energy_above_hull_meV_per_atom": 0, "magnetic_order": "antiferromagnetic"}, "notes_on_the_results": {"notes": ["In the calculated order, spins are opposed in all of the Mn–Mn pairs at 2.75 Å. The real crystal's pattern can be another.", "It isn't an altermagnet, since a translation takes one spin's atoms to the other's, which makes the two spins' bands the same at every k-point. Of the orders that were searched, the best altermagnet lies 29 meV per Mn higher.", "The remaining notes are on the crystal's structure and ground state.", "In its magnetic order, a distortion shifts atoms by up to 0.03 Å, which is averaged out in the structure that is given."]}}